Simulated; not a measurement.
{"formula": "Al3O3N", "space_group": "R-3m", "property": "phonon spectrum", "method": {"name": "harmonic phonons by finite displacements in r²SCAN", "program": "The DFT code for the forces and phonopy 4.13 for the interpolation, with our own scripts for the force constants and sums", "known_error": "In our tests of r²SCAN on insulators without moments, the highest optical frequency at Γ, without any longitudinal shift, was typically 1.3% from the measured one (91 crystals) and the entropy at 298 K 1.2% (62), with nine in ten within about 6 and 4%, but one soft polar mode was 30% too low."}, "notes": ["The force constants are from frozen waves at 8 distinct wavevectors, on a superlattice that is at least 15 Å across.", "The LO–TO splitting is from Born charges and ε∞ found by perturbation theory with r²SCAN.", "The optical frequencies at Γ are without the shift of the longitudinal modes.", "The sums over the modes are given whether or not the crystal survives to each temperature, and leave out anharmonicity and thermal expansion.", "An instability between the calculated wavevectors could be missed, as could a weak one to a uniform strain.", "The Debye temperature is that of a Debye spectrum with the same mean frequency, and can lie far from the usual one, which rests on the sound waves.", "The dispersion's lines are in the reciprocal axes of the conventional cell, and run from Γ up to the wave that doubles the primitive cell. A point with * is interpolated, which is least sure for the lowest branches, and can make a real mode imaginary. At ζ = 0 the longitudinal modes have their shift for that direction.", "Wavevectors q are in the reciprocal axes of the conventional cell.", "The remaining notes are on the crystal's structure and ground state.", "The gap in r²SCAN is typically 20 to 30% too narrow, by our tests."], "values": {"has_imaginary_modes": false, "highest_frequency_cm-1": 999, "optical_frequencies_at_gamma_cm-1": [231, 261, 261, 334, 334, 341, 341, 342, 350, 371, 371, 379, 379, 383, 411, 411, 450, 455, 455, 455, 536, 536, 593, 593, 596, 605, 605, 615, 615, 645, 665, 705, 709, 709, 712, 713, 713, 879, 882], "highest_longitudinal_frequency_at_gamma_cm-1": 999, "frequencies_at_zone_boundary_cm-1": {"q = (1/2, 0, 1/2)": [163, 180, 222, 229, 251, 305, 311, 333, 359, 361, 375, 390, 394, 407, 409, 426, 435, 437, 440, 469, 473, 475, 493, 495, 535, 537, 549, 580, 586, 587, 618, 619, 635, 656, 692, 700, 700, 724, 820, 820, 901, 912], "q = (0, 0, 3/2)": [184, 184, 206, 206, 231, 310, 310, 353, 359, 359, 381, 406, 406, 406, 408, 430, 430, 440, 440, 455, 455, 470, 470, 495, 495, 558, 558, 597, 597, 597, 619, 619, 638, 660, 695, 695, 710, 721, 721, 802, 946, 954], "q = (0, 1/2, 1)": [226, 236, 247, 250, 305, 310, 319, 325, 345, 352, 372, 377, 386, 399, 400, 401, 444, 445, 451, 464, 478, 492, 496, 499, 523, 535, 536, 542, 584, 612, 615, 627, 639, 696, 696, 714, 718, 734, 768, 789, 903, 918]}, "dispersion_cm-1": {"(ζ, 0, 0)": {"ζ = 0": [0, 0, 0, 231, 261, 265, 334, 335, 341, 341, 342, 350, 371, 379, 379, 383, 388, 411, 411, 450, 455, 455, 491, 535, 570, 593, 593, 596, 605, 605, 615, 645, 665, 693, 705, 709, 712, 713, 713, 879, 882, 898], "ζ = 3/4": [148, 207, 245, 257, 269, 285, 303, 311, 330, 353, 364, 396, 405, 410, 416, 426, 430, 436, 443, 456, 469, 480, 491, 497, 529, 533, 542, 592, 592, 604, 615, 620, 637, 668, 698, 698, 712, 721, 764, 801, 911, 948], "ζ = 3/2": [226, 236, 247, 250, 305, 310, 319, 325, 345, 352, 372, 377, 386, 399, 400, 401, 444, 445, 451, 464, 478, 492, 496, 499, 523, 535, 536, 542, 584, 612, 615, 627, 639, 696, 696, 714, 718, 734, 768, 789, 903, 918]}, "(ζ, ζ, 0)": {"ζ = 0": [0, 0, 0, 231, 261, 265, 334, 335, 341, 341, 342, 350, 371, 379, 379, 383, 388, 411, 411, 450, 455, 455, 491, 535, 570, 593, 593, 596, 605, 605, 615, 645, 665, 693, 705, 709, 712, 713, 713, 879, 882, 898], "ζ = 1/3*": [198, 249, 255, 257, 269, 292, 304, 322, 348, 355, 384, 387, 399, 407, 422, 430, 432, 438, 441, 458, 459, 472, 500, 502, 521, 523, 557, 571, 579, 609, 611, 628, 646, 668, 678, 691, 715, 737, 795, 826, 895, 909], "ζ = 1/2": [226, 236, 247, 250, 305, 310, 319, 325, 345, 352, 372, 377, 386, 399, 400, 401, 444, 445, 451, 464, 478, 492, 496, 499, 523, 535, 536, 542, 584, 612, 615, 627, 639, 696, 696, 714, 718, 734, 768, 789, 903, 918]}, "(0, 0, ζ)": {"ζ = 0": [0, 0, 0, 231, 261, 261, 334, 334, 341, 341, 342, 350, 371, 371, 379, 379, 383, 411, 411, 450, 455, 455, 535, 535, 593, 593, 596, 601, 605, 605, 615, 615, 645, 679, 705, 709, 709, 713, 713, 777, 882, 999], "ζ = 3/4*": [104, 104, 205, 231, 258, 258, 315, 315, 342, 342, 367, 385, 393, 396, 396, 405, 405, 417, 417, 443, 483, 483, 513, 526, 526, 563, 563, 605, 605, 612, 616, 616, 643, 665, 700, 700, 715, 719, 719, 788, 905, 986], "ζ = 3/2": [184, 184, 206, 206, 231, 310, 310, 353, 359, 359, 381, 406, 406, 406, 408, 430, 430, 440, 440, 455, 455, 470, 470, 495, 495, 558, 558, 597, 597, 597, 619, 619, 638, 660, 695, 695, 710, 721, 721, 802, 946, 954]}}, "density_of_states": {"bin_width_cm-1": 50, "percent_of_modes": [0, 0, 1, 2, 5, 6, 9, 8, 14, 9, 8, 6, 9, 6, 7, 2, 2, 2, 3, 0]}, "mean_frequency_cm-1": 500, "mean_frequency_by_element_cm-1": {"Al": 431, "O": 513, "N": 671}, "debye_temperature_of_the_mean_frequency_K": 960, "widest_gap_cm-1": 0, "zero_point_energy_meV_per_atom": 93.0, "vibrational_free_energy_meV_per_atom": {"50 K": 93, "100 K": 93, "200 K": 90, "298 K": 82, "600 K": 27, "1000 K": -98}, "vibrational_entropy_J_per_K_mol_atoms": {"50 K": 0.1, "100 K": 0.9, "200 K": 5.2, "298 K": 10.5, "600 K": 23.9, "1000 K": 35.7}, "isochoric_heat_capacity_J_per_K_mol_atoms": {"50 K": 0.3, "100 K": 2.8, "200 K": 10.4, "298 K": 15.7, "600 K": 21.9, "1000 K": 23.8}, "isochoric_specific_heat_at_298_K_J_per_g_K": 0.77, "mean_on_site_force_constant_N_per_m": {"Al": 342, "O": 269, "N": 405}, "rms_displacement_along_one_axis_at_298_K_Å": {"Al": 0.055, "O": 0.059, "N": 0.055}, "rms_displacement_along_one_axis_at_0_K_Å": {"Al": 0.042, "O": 0.048, "N": 0.046}, "rms_displacement_by_axis_at_298_K_Å": {"Al": {"c": 0.054, "perpendicular to c": 0.056}, "O": {"c": 0.06, "perpendicular to c": 0.058}, "N": {"c": 0.052, "perpendicular to c": 0.057}}}, "structure": {"cell": {"a": 5.617, "c": 13.954}, "sites": [["Al", "3a", 0, 0, 0], ["Al", "6c", 0, 0, 0.3675], ["Al", "9d", 0.5, 0, 0.5], ["O", "18h", 0.1579, 0.8421, 0.0826], ["N", "6c", 0, 0, 0.2376]], "relaxed_in": "r²SCAN", "starting_structure": "a calculated one from the Materials Project"}, "ground_state": {"method": "r²SCAN", "program": "dft", "energy_above_hull_meV_per_atom": 57, "magnetic_order": "none"}, "notes_on_the_results": {"notes": ["The zone's boundary is listed only where a wave doubles the cell. The softest mode there has 61% of its kinetic energy on Al, 28% on O and 11% on N, and moves the atoms mostly perpendicular to c. Al moves furthest.", "The spectrum has no gap wider than 6 cm⁻¹."]}, "run_times": {"this_property": ["r²SCAN single point, 48 runs: from 8 s (14 atoms, 4×4×4 k-mesh) to 40 s (28 atoms, 32 k-points) on 4 vCPUs, summing to 16 min.", "r²SCAN single point, 49 runs (56 atoms, 16 k-points): 8 to 20 s each on 16 vCPUs, summing to 9.9 min.", "r²SCAN DFPT permittivity and Born charges with their ground state (14 atoms, 4×4×4 k-mesh, further k-points of its own for the field's response): 6 s on 16 vCPUs (AMD EPYC).", "phonopy, phonon spectrum and thermal properties from given force constants (14 atoms): 5 s on 4 vCPUs (AMD EPYC).", "phonopy, phonon density of states from given force constants (14 atoms): 4 s on 4 vCPUs (AMD EPYC).", "phonopy, phonon dispersion from given force constants (14 atoms): 2 s on 4 vCPUs (AMD EPYC).", "Together these used 3.7 vCPU-hours."]}}